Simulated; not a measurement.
{"formula": "Sr2LaGa4", "space_group": "Immm", "property": "optical response and colour of a metal", "method": {"name": "r²SCAN", "program": "dft", "known_error": "In our tests on 21 metals, its reflectance near 633 nm missed the measured one by 4 percentage points in the median, but by 19 to 28 in copper, TiN and AuAl₂, and in an earlier test by 38 in VN."}, "notes": ["The spectrum is that of independent particles, without local fields or spin–orbit coupling. The free electrons' damping isn't calculated, but taken as 0.1 eV. The transitions between bands are smeared by 0.1 eV, and their lifetimes, which would smooth peaks and dips, are left out.", "A reflectance is a flat surface's at normal incidence, and the colour is that of its mirror reflection in daylight. They and ε are means over polarisations. The film is free-standing and has that mean ε, and the sunlight is AM1.5G. The sphere is far smaller than the wavelength, and a value for a range is a mean over photon energy.", "r²SCAN misplaces the f levels of La, so the transitions from or to them are unreliable.", "The lowest plasmon is taken as the first energy at which ε₁ rises through zero with an ε₂ under 2, or under 5 if that zero is sharp. The strongest peak of energy loss can lie far higher. Over 8 eV ε₁ often grazes zero, so the plasmon can be many eV wide, and another zero could have counted. Its energy hasn't been tested against measurement."], "structure": {"cell": {"a": 4.341, "b": 4.585, "c": 19.645}, "sites": [["Sr", "4i", 0, 0, 0.1826], ["La", "2b", 0, 0.5, 0.5], ["Ga", "4i", 0, 0, 0.3696], ["Ga", "4j", 0.5, 0, 0.4372]], "relaxed_in": "r²SCAN", "starting_structure": "a calculated one from the Alexandria database"}, "values": {"unscreened_plasma_energy_of_free_electrons_eV": 2.39, "least_unscreened_plasma_energy_over_polarisations_eV": 1.24, "polarisation_of_plasmon_and_onset": "along b", "lowest_plasmon_eV": 11.4, "interband_onset_eV": null, "reflectance_percent": {"450 nm": 45, "550 nm": 49, "633 nm": 46, "650 nm": 46}, "permittivity_at_633_nm": {"ε1": 2.3, "ε2": 16}, "interband_ε2": {"0.5 eV": 19, "0.75 eV": 20, "1 eV": 21, "1.25 eV": 19, "1.5 eV": 21, "2 eV": 16, "3 eV": 9.7, "5 eV": 7.0}, "colour_CIELAB": {"L*": 75, "a*": -3, "b*": 2, "C*": 4}, "sunlight_absorbed_by_an_opaque_piece_percent": 52, "daylight_through_a_10_nm_film_percent": 29, "width_of_hyperbolic_range_eV": 0.18, "absorption_of_a_small_sphere_in_water_um2_per_um3": {"400 to 700 nm": 18, "700 to 1350 nm": 6.1}, "mean_interband_ε2_from_800_to_2500_nm": 20}, "ground_state": {"method": "r²SCAN", "program": "dft", "energy_above_hull_meV_per_atom": 15, "magnetic_order": "none"}, "notes_on_the_results": {"notes": ["The DFT code found the electrons' ground state again for the spectrum, with its own PAW datasets, at the structure that an earlier build had relaxed. The spectrum's ε₁ includes, at each photon energy, the part from the empty bands above those that are summed, and from the atoms' cores where their datasets allow that.", "The free electrons' plasma energy is 2.39 eV (2.6 along a, 3.0 along b and 1.2 along c). The plasmon is given for light polarised along b, where the crystal conducts best. That polarisation's ε₁ first rises through zero at 0.83 eV, but with an ε₂ of 15 that is too damped to count as a plasmon. The lowest zero that is sharp, or has little loss, is the plasmon at 11.40 eV.", "Up to 8 eV, the mean ε₂ of the transitions between bands has a local peak of 22 at 1.6 eV. For light polarised along b, the ε₂ of the transitions between bands is already over 1 at 0.3 eV, the lowest energy that is looked at, so no onset is given. A clear window, in which it stays under 1 just above the plasmon, is looked for only where the plasmon lies under 5 eV.", "At 633 nm, by axis, ε is 2.0 + 20i along a, 3.6 + 8.1i along b and 1.1 + 20i along c. Depending on the polarisation, it reflects 52% along a, 33% along b and 53% along c, a contrast of 20 points.", "The absorption of a small sphere of it in water has no strong, clear peak between 0.5 and 5 eV, but rises to 68 μm² per μm³ by 5 eV. The sphere's plasmon needs ε₁ near −3.5 and a small ε₂.", "From 0.32 eV to 0.50 eV the crystal is hyperbolic: ε₁ is negative for one polarisation and positive for another, and in both larger in size than ε₂. The loss matters least at 0.40 eV, where ε is −6.0 + 23i along a, −42 + 31i along b and 28 + 23i along c. Its lower end is set by the positive ε₁, and just beyond it ε is 22 + 23i along c. Its upper end is set by the positive ε₁, and just beyond it ε is 26 + 26i along c.", "ε₁ only grazes zero at the plasmon of 11.40 eV, so a small change in ε₁ would remove that crossing. At energies just above the plasmon it stays under 0.01, and it turns negative again at 11.45 eV. Its widest positive stretch after that is from 12.12 eV to the spectrum's end, at 22.97 eV."]}, "run_times": {"this_property": ["r²SCAN single point with independent-particle optics (7 atoms, 320 k-points, 77 empty bands, k·p interpolation between 160 of the k-points): 56 s on 16 vCPUs (Intel Xeon)."]}}